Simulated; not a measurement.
{"formula": "SrNiPu2N4", "space_group": "Cmcm", "property": "magnetic ground state among collinear orders", "method": {"name": "r²SCAN", "program": "dft", "known_error": "On compounds of Ce, Yb and the actinides in our tests, it told rightly whether a magnet has a net moment or is an antiferromagnet in 29 of 41, and gave moments to 30 of 43 that have no magnetic order."}, "notes": ["The moments are spins alone, and a site's is that within a sphere whose radius is about 0.4 of its atom's shortest bond.", "A label such as N1 counts that element's sites, in the structure's order.", "The values with spin–orbit coupling rest on a further run, with no atom moved and the spins started along c. All the others leave it out. A small change in an actinide's spin doesn't show that the coupling matters little.", "The polarisation is averaged over about 0.1 eV.", "A partly filled 5f shell has several states in r²SCAN, and a calculation can end in one that is up to 0.1 eV per atom above the lowest, with another gap and another ranking of the magnetic orders. In our tests, r²SCAN's volumes for metals with moments on plutonium ran from 6% too small to 10% too large.", "The moments on plutonium are the spins alone, without the orbital moment, which opposes the spin and is usually as large or larger. The real moments on plutonium, and their order, may be quite different, and in many such metals they vanish.", "r²SCAN can give a metal moments that are too large, or that the real one lacks, and can choose the wrong order."], "caution": "Some of these results are doubtful; see the notes after them.", "values": {"magnetic_order": "ferrimagnetic", "kind_of_order_is_decided_in_this_method": true, "net_moment_μB_per_formula_unit": 6.0, "magnetisation_T": 0.6, "site_moments_μB": {"Ni": -0.97, "Pu": 3.45, "N1": -0.27, "N2": -0.29, "N3": -0.26}, "spin_polarisation_at_fermi_level_percent": 100, "whole_band_gap_of_the_insulating_spin_eV": 1.71, "with_spin_orbit": {"sizes_of_spin_moments_μB": {"Ni": 0.93, "Pu": 3.25, "N": 0.25}, "net_spin_moment_μB_per_formula_unit": 5.7}, "without_it_on_the_same_k_points": {"sizes_of_spin_moments_μB": {"Ni": 0.97, "Pu": 3.45, "N": 0.27}, "net_spin_moment_μB_per_formula_unit": 6.0}, "list_of_orders": [{"order": "the ground state's order (spins opposed in all of the Ni–Pu pairs at 2.86 Å, none of the Pu–Pu pairs at 3.33 Å, none at 3.49 Å, all of the Ni–Pu pairs at 4.17 Å, none of the Pu–Pu pairs at 4.43 Å, none at 4.82 Å and none of the Ni–Ni pairs at 6.24 Å) with another filling of the orbitals", "energy_meV_per_magnetic_atom": -16.6}, {"order": "the ground state's order (spins opposed in all of the Ni–Pu pairs at 2.86 Å, none of the Pu–Pu pairs at 3.33 Å, none at 3.49 Å, all of the Ni–Pu pairs at 4.17 Å, none of the Pu–Pu pairs at 4.43 Å, none at 4.82 Å and none of the Ni–Ni pairs at 6.24 Å)", "energy_meV_per_magnetic_atom": 0}, {"order": "spins opposed in half of the Ni–Pu pairs at 2.86 Å, none of the Pu–Pu pairs at 3.33 Å, none at 3.49 Å, half of the Ni–Pu pairs at 4.17 Å, all of the Pu–Pu pairs at 4.43 Å, none at 4.82 Å and none of the Ni–Ni pairs at 6.24 Å (0.4 μB on Ni)", "energy_meV_per_magnetic_atom": 39}]}, "structure": {"cell": {"a": 3.483, "b": 11.562, "c": 11.498}, "sites": [["Sr", "4c", 0, 0.0949, 0.25], ["Ni", "4c", 0, 0.8231, 0.25], ["Pu", "8f", 0, 0.3677, 0.0575], ["N", "4a", 0, 0, 0], ["N", "4c", 0, 0.4185, 0.25], ["N", "8f", 0, 0.2582, 0.6051]], "relaxed_in": "r²SCAN", "starting_structure": "a calculated one from the Alexandria database"}, "ground_state": {"method": "r²SCAN", "program": "dft", "energy_above_hull_meV_per_atom": 0}, "notes_on_the_results": {"notes": ["By their coarse meshes of k-points, the list's energies can be several meV off.", "Spins are opposed in all of the Ni–Pu pairs at 2.86 Å and in none of the Pu–Pu pairs at 3.33 Å. The pairs that N bridges at over 140° are Ni–N–Pu at 4.17 Å (175°), all opposed; and Pu–N–Pu at 4.43 Å (150°) and 4.82 Å (180°), all parallel.", "This is the lowest state found from 22 collinear starts. The list's distances and energies, per Ni or Pu atom, are from rougher runs with fewer k-points, on the structure relaxed from parallel spins. With the two compared states relaxed and with the full k-points, none of them lies lower. Some spins of a parallel start turned over by themselves, so there is no relaxed parallel state to compare with. The list leaves out further states, from +47 up.", "It is a half-metal, with its gap in the minority spin. DFT can miss strong correlation in the 5f bands of plutonium, so the real states at the Fermi level may be quite different.", "Without a U, r²SCAN may turn an insulating nitride with moments into a metal: in our tests HSE06 opened a gap of over 0.3 eV in 12 of 40 such metals."]}}